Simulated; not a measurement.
{"material": "amorphous Nb₅₈La₄₂ oxide", "nominal_atomic_percent": {"La": 13.64, "Nb": 18.83, "O": 67.53}, "how_its_cells_were_made": "The learned potential PET-MAD-S 1.6 cooled 6 melts of about 98 atoms (starting temperature 3700 to 4300 K) at 81 to 94 K/ps, with its pressure corrected to DFT's, to 45% of their starting temperature, and then to 300 K in a few ps. VASP, in r²SCAN+rVV10 without spin, then relaxed each glass's atoms and volume at 0 K. Springs kept the hot anions from pairing. So fast a quench leaves more disorder than a real glass has, and the composition may really crystallise or unmix.", "cell": "Number 4 of 6. One cell's values scatter about the glass's.", "atoms_in_the_cell": {"La": 14, "Nb": 18, "O": 66}, "structure": {"method": "A learned potential's quench, last relaxed in r²SCAN+rVV10 by our DFT code.", "cubic_cell_side_angstrom": 11.411, "positions_angstrom": {"La": [[1.78, 7.97, 9.67], [8.76, 6.91, 7.46], [5.01, 0.27, 2.54], [8.36, 5.82, 11.04], [0.65, 0.22, 10.57], [9.27, 5.98, 3.93], [4.35, 6.11, 5.47], [3.41, 7.55, 2.26], [2.46, 0.75, 5.62], [2.82, 3.72, 8.06], [9.99, 9.9, 5.42], [1.85, 3.89, 3.5], [6.15, 3.9, 2.1], [8.7, 1.5, 8.28]], "Nb": [[10.82, 8.6, 1.54], [1.21, 10.54, 3.01], [6.79, 4.26, 7.32], [6.16, 9.06, 0.15], [5.81, 2.59, 10.47], [0.39, 6.1, 6.22], [0.2, 3.58, 10.33], [3.91, 11.35, 8.76], [9.9, 3.07, 1.56], [8.38, 0.06, 0.15], [4.95, 2.72, 4.81], [6.52, 8.79, 4.55], [3.09, 4.92, 11.41], [7.7, 1.19, 5.0], [9.57, 9.37, 9.56], [5.38, 8.52, 8.23], [10.75, 1.84, 5.13], [2.27, 8.87, 6.28]], "O": [[7.71, 9.78, 10.38], [1.03, 7.82, 7.27], [1.28, 11.13, 1.29], [6.98, 10.72, 1.15], [10.68, 9.82, 3.12], [9.86, 9.95, 0.46], [2.99, 10.75, 3.55], [3.68, 7.79, 7.79], [9.48, 7.5, 9.77], [1.76, 4.12, 0.97], [7.85, 0.1, 6.46], [3.15, 8.11, 4.9], [8.25, 8.2, 4.56], [3.12, 10.36, 6.99], [4.92, 8.83, 10.14], [5.08, 4.88, 7.48], [4.73, 0.86, 5.08], [4.7, 0.95, 10.07], [9.73, 7.17, 1.94], [6.62, 10.59, 4.08], [9.15, 9.33, 7.76], [6.59, 2.71, 8.64], [5.5, 10.44, 8.13], [3.98, 2.57, 3.14], [7.61, 5.42, 6.02], [6.79, 4.06, 11.15], [3.24, 1.4, 7.79], [1.45, 2.29, 9.73], [10.39, 7.42, 5.68], [6.61, 1.92, 3.54], [5.92, 8.34, 6.27], [5.55, 7.59, 3.57], [8.85, 1.49, 1.36], [9.05, 2.58, 5.72], [2.91, 6.79, 11.32], [5.63, 4.49, 4.31], [6.73, 7.42, 8.69], [8.54, 4.4, 2.1], [3.43, 3.29, 5.7], [7.45, 1.25, 10.47], [0.61, 0.75, 3.96], [11.2, 2.21, 0.35], [2.17, 5.51, 6.56], [9.64, 0.08, 9.9], [0.83, 2.8, 5.65], [10.29, 4.5, 0.19], [10.73, 5.38, 7.45], [10.32, 3.1, 9.15], [1.28, 8.61, 2.49], [0.41, 8.02, 0.13], [1.04, 9.89, 5.3], [4.81, 9.4, 1.41], [6.82, 7.44, 0.59], [4.16, 3.77, 10.18], [2.59, 10.43, 9.69], [2.96, 5.76, 3.63], [0.02, 5.35, 4.5], [10.77, 3.06, 3.17], [7.94, 4.97, 8.64], [5.54, 2.02, 0.84], [1.52, 4.97, 9.77], [0.01, 9.6, 9.42], [10.81, 0.61, 6.51], [4.36, 5.19, 1.3], [6.59, 2.65, 6.09], [9.27, 0.6, 4.18]]}}, "density": {"method": "The volume that VASP's r²SCAN+rVV10 gave after the learned potential's quench.", "known_error": "It was 4% from the measured density (root mean square) in 45 oxide glasses and dense films.", "g_per_cm3": 5.22}, "thermal_conductivity": {"method": "Calculated by the harmonic theory of Allen and Feldman, in r²SCAN+rVV10 without spin, by our plane-wave PAW DFT code. That relaxed the cell's atoms again at its volume, to 0.003 eV/Å, and found its force constants by perturbation theory, at 500 eV and Γ. They were interpolated to 4×4×4 wavevectors, with the long-ranged forces of the Born charges. A mode's diffusivity sums its couplings to the others by the heat flux, and we gave that sum's delta function a Gaussian's standard deviation of 0.97 meV, which is four spacings of the lower half of the modes. The modes have Bose–Einstein statistics, and the structure is frozen at every temperature. Anharmonicity, the long free paths of sound waves, any electrons' heat and a film's interfaces are left out.", "known_error": "It usually reads low, and it failed its check on films. For about 55 bulk oxide glasses at room temperature, it gave a median 0.8 of the measured value, and 0.65 to 1.1 for eight in ten. About a quarter of those were measured as diffusivities, which we multiplied by our own heat capacities. For 19 oxide and nitride films the median was 0.8 too, but that range was 0.5 to 1.6, and it predicted the changes between one laboratory's films no better than assuming none. In–Zn and In–Ga–Zn oxides read 0.45 to 0.75, and no oxide of Hf or Zr could be checked. Other temperatures are nearly unchecked, and the cold values can be much lower still, as Si₃N₄'s was at 100 K.", "cautions": ["Some of these results are doubtful; see the notes after them."], "at_300_k_w_per_m_k": 0.68, "along_x_y_and_z_at_300_k_w_per_m_k": [0.691, 0.671, 0.678], "by_temperature_w_per_m_k": {"100 K": 0.384, "150 K": 0.499, "200 K": 0.58, "250 K": 0.638, "300 K": 0.68, "400 K": 0.734, "500 K": 0.764, "600 K": 0.783}, "notes_on_the_results": {"cautions": ["In this cell, some interpolated modes away from Γ are imaginary, and are left out."]}}, "dielectric_response": {"method": "Perturbation theory in r²SCAN+rVV10 by our DFT code, on a shifted 2×2×2 mesh, with the ions' part from the harmonic modes at Γ. One soft mode can dominate that part in a cell.", "known_error": "These weren't themselves checked against measurements. In 356 oxide cells both constants were a median 2% above those of a method in VASP, whose static constant erred by about 25% against measured oxides. That one was 1.6 to 1.8 times too high for five of nine films with much La or Zr, and only 0.4 to 0.6 of the four highest measured constants, those of Nb₂O₅, SrTa₂O₆, LaLuO₃ and a bismuth borate.", "electronic_dielectric_constant": 4.22, "static_dielectric_constant": 23.8, "mean_born_charges_e": {"La": 4.43, "Nb": 5.42, "O": -2.42}}, "run_times": ["r²SCAN+rVV10 relaxation, perturbation theory with a field and Allen–Feldman sums in our DFT code (98 atoms): 603 s on 16 vCPUs (AMD EPYC)."]}